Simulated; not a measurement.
{"formula": "Ca2TiSiO6", "space_group": "Fm-3m", "property": "large polarons", "method": {"name": "r²SCAN, by Fröhlich's model and Feynman's solution of it, from the band masses, the Born charges and the vibrations at Γ", "program": "dft", "known_error": "In our tests on six simple semiconductors and halides, the electrons' coupling lay within 20% of the value that follows from measurements in five (listed by Devreese, arXiv:cond-mat/0004497) and was half of it in CuCl (whose measured phonon we took from memory), and holes, edges of d or f bands and compounds of Pb, Bi or Po weren't tested."}, "notes": ["Masses are in electron masses, at the polar phonons' energy from each band edge, and α is the Fröhlich coupling. The model leaves out short-range forces, which can trap a carrier whatever its α.", "The remaining notes are on the crystal's structure and ground state.", "The measured crystal that matches it was made under high pressure, and may be only metastable at normal pressure.", "The gap in r²SCAN is typically 20 to 30% too narrow, by our tests."], "caution": "Some of these results are doubtful; see the notes after them.", "structure": {"cell": {"a": 7.413}, "sites": [["Ca", "8c", 0.25, 0.25, 0.25], ["Ti", "4a", 0, 0, 0], ["Si", "4b", 0.5, 0.5, 0.5], ["O", "24e", 0.2605, 0, 0]], "relaxed_in": "r²SCAN", "starting_structure": "a measured one from the Crystallography Open Database"}, "values": {"electron_frohlich_coupling": null, "electron_polaron_binding_meV": null, "electron_polaron_mass_m_e": null, "hole_frohlich_coupling": null, "hole_polaron_binding_meV": null, "hole_polaron_mass_m_e": null, "mean_longitudinal_polar_phonon_meV": null}, "ground_state": {"method": "r²SCAN", "program": "dft", "energy_above_hull_meV_per_atom": 82, "magnetic_order": "none"}, "notes_on_the_results": {"notes": ["A vibration at Γ is imaginary, at 154i cm⁻¹, so the crystal would distort. That vibration's kinetic energy is 100% O.", "ε∞ is 4.61. What follows is for the undistorted crystal, and leaves out any vibration that stays imaginary with the long wave's own field. By the others, 1/ε∞ − 1/ε₀, as a mean over directions, is 0.195. The longitudinal polar modes that screen most lie between 62 and 109 meV. Of all this, only ε∞ counts as a value.", "Electrons, at Γ: the conductivity mass is 1.4, and α uses ⟨√m⟩² = 1.5, over 3 bands. Summed over the polar modes, α is 3.03, and with a mean phonon of 85 meV the length √(ħ/2mω) is 5.6 Å. That is only a few atomic spacings, so the model's values are rough, and the carrier may well trap itself and hop. The polaron is bound by 268 meV, and its mass is 2.7. The bands' mixing, which is left out, would make the polaron heavier. By direction and band, the masses run from about 0.80 to 7.3 or more, so one mass stands for them only roughly. None of these numbers for the electrons counts as a value, since the crystal would distort.", "Holes, at Γ: the conductivity mass is 1.6, and α uses ⟨√m⟩² = 1.5, over 3 bands. Summed over the polar modes, α is 3.07, and with a mean phonon of 85 meV the length √(ħ/2mω) is 5.5 Å. The polaron is bound by 272 meV, and its mass is 3.2. The bands' mixing, which is left out, would make the polaron heavier. By direction and band, the masses run from about 0.73 to 8.7 or more, so one mass stands for them only roughly. So heavy a carrier, with so short a length, may really be a small polaron, which this model doesn't describe. None of these numbers for the holes counts as a value, since the crystal would distort."]}, "run_times": {"this_property": ["r²SCAN DFPT Γ-point phonons, permittivity and Born charges with their ground state (10 atoms, 5×5×5 k-mesh, further k-points of its own for the field's response): 22 s on 4 vCPUs (AMD EPYC).", "r²SCAN single point with band energies (10 atoms, 5×5×5 k-mesh, bands at 49 k-points): 10 s on 4 vCPUs (AMD EPYC).", "Together these used 2.1 vCPU-minutes."]}}